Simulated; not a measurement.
{"formula": "LiPuBr5", "space_group": "C2/c", "property": "relaxed structure and formation energy", "method": {"name": "r²SCAN+U (U = 1 eV on Pu)", "program": "dft", "known_error": "On 18 oxides and halides of Np and Pu in our tests, each left out of the fit of its elements' energies, it missed measured formation enthalpies by 0.04 eV per atom on average, but, partly against estimated enthalpies, it put some halides 0.05 to 0.27 too low."}, "notes": ["A learned potential took the relaxation's first steps, and DFT finished it. No distortion of lower symmetry was looked for, except any that an order of spins or orbitals brings, so the crystal may be unstable against one.", "The values with spin–orbit coupling rest on a further run, with no atom moved and the spins started along c. All the others leave it out.", "The hull is built from a list of measured and predicted phases of these elements, in the same method. Most of those were relaxed by a learned potential and then loosely by DFT, which in a few left the potential's cell as it was.", "The energies of the metals with a U, and of O₂, F₂ and Cl₂, each have a shift that is fitted to measured formation enthalpies.", "The density takes Pu's mass number as 244.", "A label such as Br1 counts that element's sites, in the structure's order.", "The formation energy is relative to bcc Li, Pu's fitted energy and solid Br₂.", "Our list of phases has no other structure of this formula, so none was compared.", "The moments on plutonium are the spins alone, without the orbital moment, which opposes the spin and is usually as large or larger. The real moments on plutonium, and their order, may be quite different, or they may vanish.", "Plutonium has no stable isotope, so this crystal is radioactive.", "The formation energy isn't corrected for spin–orbit coupling.", "In our tests on NpO₂ and PuO₂, the gap in r²SCAN+U was 0.9 to 1.4 eV too narrow (against the measured gaps in McCleskey et al., J. Appl. Phys. 113, 013515, 2013).", "r²SCAN+U can choose the wrong magnetic order, or give one to a crystal that really has none."], "caution": "Some of these results are doubtful; see the notes after them.", "structure": {"cell": {"a": 10.891, "b": 10.001, "c": 10.493, "beta": 117.75}, "sites": [["Li", "4e", 0, 0.1289, 0.25], ["Pu", "4c", 0.25, 0.25, 0], ["Br", "4e", 0, 0.68, 0.25], ["Br", "8f", 0.114, 0.3015, 0.1572], ["Br", "8f", 0.17, 0.0119, 0.4767]], "relaxed_in": "r²SCAN+U (U = 1 eV on Pu)", "before_relaxation": {"source": "a calculated one from the Alexandria database", "space_group": "C2/c", "cell": {"a": 10.81, "b": 10.439, "c": 10.577, "beta": 118.1}, "sites": [["Li", "4e", 0, 0.1226, 0.25], ["Pu", "4c", 0.25, 0.25, 0], ["Br", "4e", 0, 0.679, 0.25], ["Br", "8f", 0.118, 0.2928, 0.1622], ["Br", "8f", 0.1753, 0.0036, 0.472]]}}, "values": {"formation_energy_eV_per_atom": -1.583, "energy_above_hull_meV_per_atom": 55, "band_gap_eV": 1.05, "gap_is_direct": false, "least_direct_gap_eV": 1.11, "density_g_per_cm3": 4.27, "volume_Å3_per_atom": 36.12, "magnetic_order": "ferromagnetic", "kind_of_order_is_decided_in_this_method": false, "net_moment_μB_per_formula_unit": 4.0, "band_gap_with_spin_orbit_eV": 0.98, "dimensions_of_bonding": 3, "is_polar": false, "nearest_neighbours_Å": {"Li–Br": 2.52, "Pu–Br": 2.73}, "neighbours": {"Li": "4 Br (2 at 2.52 and 2 at 2.57 Å) [LiBr₄ tetrahedron, angles 96 to 125°]", "Pu": "6 Br (4 at 2.73 and 2 at 2.85 Å) [PuBr₆ octahedron]", "Br1": "2 Pu at 2.85 Å (152° apart)", "Br2": "1 Li at 2.57 Å and 1 Pu at 2.73 Å", "Br3": "1 Li at 2.52 Å and 1 Pu at 2.73 Å"}, "lowest_mixture_of_other_formulas": [{"formula": "Li2PuBr6", "space_group": "C2/m", "share_of_atoms": 0.643, "formation_energy_eV_per_atom": -1.666, "structure_is_by_analogy": true}, {"formula": "PuBr3", "space_group": "C2/m", "share_of_atoms": 0.286, "formation_energy_eV_per_atom": -1.983, "structure_is_from": "the Materials Project"}, {"formula": "Br2", "share_of_atoms": 0.071}], "energy_above_that_mixture_meV_per_atom": 55}, "notes_on_the_results": {"notes": ["Through its 4 Br, Li shares corners with 4 Pu. Through its 6 Br, Pu shares corners with 4 Li and 2 Pu (Pu–Br–Pu 152°).", "The magnetic order is undecided, since the lowest states are too close to rank with confidence.", "The gap depends on the order: in r²SCAN+U and on the same k-points, another state, with opposed spins and no net moment, has a gap that is 0.10 eV wider.", "Occupations of the f shells' natural orbitals, out of 1 for each spin, with U = 1 eV on Pu: Pu, majority 0.99 × 4, 0.28, 0.21, 0.10 and minority 0.12, 0.11, 0.08, 0.04, 0.03 × 2, 0.00. These 5f orbitals are found without spin–orbit coupling, which would mix them, so the real states are combinations of them.", "The electrons with a U may settle in several states, and this is the lowest that a search found in this cell.", "The band gap is indirect, from a point near k = (0.19, 0.01, −0.47) to the zone-boundary point k = (0, 1, 0). Both edges of the gap belong to the majority spin. The least direct gap within one spin lies at Γ. Here k is in the reciprocal axes of the conventional cell."]}, "run_times": {"relaxation_and_ground_state": ["The learned potential PET-OMat, first guess at the structure, which DFT may not use (14 atoms): 7 s on 4 vCPUs (AMD EPYC).", "r²SCAN+U single point, 10 runs (spin-polarised): from 28 s (14 atoms, 12 k-points, light settings) to 3.4 min (14 atoms, 3×3×3 k-mesh) on 4 vCPUs (Intel Xeon), summing to 16 min.", "r²SCAN+U single point, 2 runs (28 atoms, 9 k-points, spin-polarised, light settings): 55 to 61 s each on 16 vCPUs (Intel Xeon).", "r²SCAN+U search for the lowest filling of the orbitals, 2 runs (14 atoms, 9 k-points, spin-polarised, light settings): 34 s to 3.9 min each on 4 vCPUs (Intel Xeon).", "r²SCAN+U relaxation, 4 runs (spin-polarised): from 1.9 min (14 atoms, 98 k-points, 2 steps) to 7.3 min (14 atoms, 3×3×3 k-mesh, 16 steps) on 16 vCPUs (Intel Xeon), summing to 19 min.", "r²SCAN+U single point with band energies, 4 runs (14 atoms, spin-polarised): from 16 s (12 k-points, bands at 17 k-points) to 83 s (96 k-points, bands at 44 k-points) on 16 vCPUs (Intel Xeon), summing to 3.7 min.", "r²SCAN+U+SOC single point with band energies (14 atoms, 12 k-points, bands at 17 k-points): 4.7 min on 16 vCPUs (Intel Xeon).", "Together these used 9.1 vCPU-hours."]}}